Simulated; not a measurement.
{"formula": "HfNi3P2", "space_group": "C2/m", "property": "relaxed structure and formation energy", "method": {"name": "r²SCAN", "program": "dft", "known_error": "On compounds other than oxides and halides in our tests, it missed measured formation enthalpies by 0.06 eV per atom and volumes by 1.6% on average. Its competing phases and elements may have used any of our builds. Put on one zero, their energies agreed within 0.13 meV per atom in nine of ten, but about one magnetic run in fifty ended in another state."}, "notes": ["A learned potential took the relaxation's first steps, and DFT finished it. No distortion of lower symmetry was looked for, except any that an order of spins or orbitals brings, so the crystal may be unstable against one.", "The values with spin–orbit coupling rest on a further run, with no atom moved. All the others leave it out.", "The hull is built from a list of measured and predicted phases of these elements, in the same method. Most of those were relaxed by a learned potential and then loosely by DFT, which in a few left the potential's cell as it was.", "In our tests the cohesive energies of 22 transition metals missed by 0.4 eV per atom on average, and a compound carries its elements' errors in proportion.", "The states at the Fermi level are averaged over about 0.1 eV.", "A label such as Hf1 counts that element's sites, in the structure's order.", "The formation energy is relative to hcp Hf, ferromagnetic fcc Ni and black P (measured enthalpies usually start from red P or else from white P, which lies higher).", "Our list of phases has no other structure of this formula, so none was compared."], "values": {"formation_energy_eV_per_atom": -0.851, "energy_above_hull_meV_per_atom": 27, "cohesive_energy_eV_per_atom": 5.37, "band_gap_eV": 0.0, "states_at_fermi_level_per_eV_per_atom": 0.45, "unenhanced_sommerfeld_coefficient_mJ_per_K2_per_mol_of_atoms": 1.06, "density_g_per_cm3": 9.31, "volume_Å3_per_atom": 12.38, "magnetic_order": "none", "formation_energy_with_spin_orbit_eV_per_atom": -0.848, "band_gap_with_spin_orbit_eV": 0.0, "states_at_fermi_level_with_spin_orbit_per_eV_per_atom": 0.45, "dimensions_of_bonding": 3, "is_polar": false, "nearest_neighbours_Å": {"Ni–P": 2.13, "Hf–P": 2.73, "Hf–Ni": 2.74}, "neighbours": {"Hf1": "6 P (4 at 2.73 and 2 at 2.80 Å), 10 Ni (4 at 2.85, 2 at 2.87 and 4 at 3.23 Å) and 2 Hf at 3.58 Å [HfP₆ octahedron, angles 82 to 98°]", "Hf2": "11 Ni at 2.74 to 3.30 Å, 6 P (4 at 2.74 and 2 at 2.89 Å) and 2 Hf at 3.58 Å [HfP₆ trigonal prism; 2 more P at 3.67 to 3.75 Å]", "Ni1": "4 P (2 at 2.16 and 2 at 2.51 Å, the nearest two 180° apart), 4 Ni at 2.49 Å and 4 Hf at 3.02 Å", "Ni2": "4 P (2 at 2.24 and 2 at 2.38 Å), 5 Ni (2 at 2.49, 1 at 2.50 and 2 at 2.61 Å) and 3 Hf (1 at 2.74, 1 at 2.87 and 1 at 3.21 Å)", "Ni3": "4 P (1 at 2.13, 1 at 2.23 and 2 at 2.29 Å), 5 Ni (1 at 2.50, 2 at 2.54 and 2 at 2.60 Å) and 3 Hf (2 at 2.87 and 1 at 3.12 Å) [NiP₄ tetrahedron, angles 103 to 118°]", "Ni4": "4 P (1 at 2.21, 1 at 2.23 and 2 at 2.30 Å), 3 Ni (1 at 2.46 and 2 at 2.69 Å) and 5 Hf (2 at 2.92, 2 at 3.23 and 1 at 3.30 Å) [NiP₄ tetrahedron, angles 102 to 115°]", "Ni5": "4 P (1 at 2.20, 2 at 2.26 and 1 at 2.37 Å), 5 Ni (1 at 2.46, 2 at 2.54 and 2 at 2.61 Å) and 3 Hf (2 at 2.85 and 1 at 3.09 Å)", "P1": "6 Ni (2 at 2.23, 2 at 2.26 and 2 at 2.30 Å) and 3 Hf (1 at 2.80 and 2 at 2.89 Å)", "P2": "7 Ni at 2.13 to 2.38 Å and 2 Hf at 2.74 Å", "P3": "5 Ni at 2.21 to 2.51 Å and 4 Hf (2 at 2.73 and 2 at 2.74 Å)"}, "lowest_mixture_of_other_formulas": [{"formula": "Hf2Ni3P3", "space_group": "Pnma", "share_of_atoms": 0.364, "formation_energy_eV_per_atom": -1.064, "structure_is_from": "the Materials Project"}, {"formula": "HfNi4P2", "space_group": "P4_2/mnm", "share_of_atoms": 0.318, "formation_energy_eV_per_atom": -0.801, "structure_is_from": "the Materials Project"}, {"formula": "Hf2Ni12P7", "space_group": "P-6", "share_of_atoms": 0.318, "formation_energy_eV_per_atom": -0.741, "structure_is_by_analogy": true}], "energy_above_that_mixture_meV_per_atom": 27}, "structure": {"cell": {"a": 14.555, "b": 3.579, "c": 8.899, "beta": 105.97}, "sites": [["Hf", "2a", 0, 0, 0], ["Hf", "4i", 0.1527, 0, 0.6985], ["Ni", "2d", 0, 0.5, 0.5], ["Ni", "4i", 0.0399, 0, 0.3342], ["Ni", "4i", 0.2178, 0, 0.3922], ["Ni", "4i", 0.3218, 0, 0.0333], ["Ni", "4i", 0.3736, 0, 0.7922], ["P", "4i", 0.1978, 0, 0.1343], ["P", "4i", 0.3605, 0, 0.5402], ["P", "4i", 0.4633, 0, 0.2079]], "relaxed_in": "r²SCAN", "before_relaxation": {"source": "a calculated one from the Alexandria database", "space_group": "C2/m", "cell": {"a": 14.686, "b": 3.598, "c": 8.966, "beta": 105.95}, "sites": [["Hf", "2a", 0, 0, 0], ["Hf", "4i", 0.1522, 0, 0.6992], ["Ni", "2d", 0, 0.5, 0.5], ["Ni", "4i", 0.0398, 0, 0.3347], ["Ni", "4i", 0.2181, 0, 0.3925], ["Ni", "4i", 0.3214, 0, 0.0327], ["Ni", "4i", 0.3741, 0, 0.7922], ["P", "4i", 0.1979, 0, 0.1345], ["P", "4i", 0.3607, 0, 0.5396], ["P", "4i", 0.4628, 0, 0.2066]]}}, "notes_on_the_results": {"notes": ["Through its 6 P, Hf1 shares edges with 4 Hf and 10 Ni, and corners with 8 Hf (Hf–P–Hf 139 to 152°) and 12 Ni. Through its 6 P, Hf2 shares faces with 2 Hf, edges with 1 Hf and 11 Ni, and corners with 4 Hf (Hf–P–Hf 139 to 152°) and 14 Ni. Through its 4 P, each Ni shares edges with 3 to 5 Hf and 3 to 7 Ni, and corners with 3 to 6 Hf and 6 to 13 Ni (Ni–P–Ni 102 to 145°).", "The relaxed crystal is itself among the listed phases, one from Alexandria.", "No lower state came from starting with parallel or opposed spins."]}, "run_times": {"relaxation_and_ground_state": ["The learned potential PET-OMat, first guess at the structure, which DFT may not use (18 atoms): 9 s on 4 vCPUs (AMD EPYC).", "r²SCAN single point, 11 runs (18 atoms): from 19 s (60 k-points, spin-polarised) to 94 s (144 k-points, spin-polarised, light settings) on 4 vCPUs (Intel Xeon), summing to 11 min.", "r²SCAN relaxation (18 atoms, 192 k-points, 5 steps): 22 s on 16 vCPUs (Intel Xeon).", "r²SCAN single point with band energies (18 atoms, 240 k-points, bands at 282 k-points): 2.4 min on 4 vCPUs (Intel Xeon 6975P-C).", "r²SCAN single point with density of states (18 atoms, 96 k-points, 768-point k-mesh for the density of states): 30 s on 16 vCPUs (AMD EPYC).", "r²SCAN+SOC single point with density of states (18 atoms, 96 k-points, 768-point k-mesh for the density of states): 81 s on 16 vCPUs (AMD EPYC).", "Together these used 90 vCPU-minutes."]}}